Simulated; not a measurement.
{"formula": "KBr2Cl", "space_group": "Cm", "property": "band gap", "method": {"name": "HSE06, without phonons or spin–orbit coupling, but for the values that name the coupling", "program": "dft", "known_error": "In our tests on 150 semiconductors to which it gave 1 to 4 eV, HSE06 missed the measured gap by 0.3 eV on average, and was up to about 1 eV too narrow in ionic ones."}, "notes": ["HSE06's band edges were sought on its k-mesh, at points where the ground state's bands lie at or near their edges, and where its own levels pointed to a narrower gap. So a place that symmetry doesn't fix is usually taken from those bands, and is only rough.", "The change that spin–orbit coupling makes to the gap is from HSE06 made self-consistent with it.", "In our tests on 16 gaps under 4 eV, HSE06 with the coupling was 0.2 eV narrower than measured on average, and it can be 1 eV narrower in an ionic crystal.", "Coordinates of k are in the reciprocal axes of the conventional cell."], "caution": "The crystal's structure or ground state is in some doubt; see the notes after the results.", "structure": {"cell": {"a": 9.571, "b": 4.871, "c": 5.484, "beta": 82.35}, "sites": [["K", "2a", 0, 0, 0], ["Br", "2a", 0.3152, 0, 0.2882], ["Br", "2a", 0.5062, 0, 0.5555], ["Cl", "2a", 0.6908, 0, 0.8359]], "relaxed_in": "r²SCAN+rVV10", "starting_structure": "a calculated one from the Alexandria database"}, "values": {"band_gap_eV": 3.14, "gap_type": "indirect", "valence_top_at": "zone-boundary point k = (1, 0, 0.5)", "conduction_bottom_at": "near k = (0.44, 0, 0.25)", "least_direct_gap_eV": 3.49, "least_direct_gap_at": "near k = (0.56, 0.16, 0.22)", "band_gap_with_spin_orbit_eV": 3.02, "least_direct_gap_with_spin_orbit_eV": 3.4}, "ground_state": {"method": "r²SCAN+rVV10", "program": "dft", "energy_above_hull_meV_per_atom": 49, "band_gap_eV": 2.24, "magnetic_order": "none"}, "notes_on_the_results": {"notes": ["The remaining notes are on the crystal's structure and ground state.", "The crystal's relaxation moved far from the starting structure.", "The crystal lies 49 meV per atom above another structure of this formula, one from our own calculations in space group Pnma."]}, "run_times": {"this_property": ["HSE06 single point with band energies (4 atoms, 72 k-points, bands at 6 k-points): 12 s on 16 vCPUs (Intel Xeon).", "r²SCAN+SOC single point with band energies (4 atoms, 48 k-points, with a search for the band edges over many further k-points): 7 s on 16 vCPUs (Intel Xeon).", "HSE06+SOC single point with band energies (4 atoms, 72 k-points, bands at 4 k-points): 74 s on 16 vCPUs (Intel Xeon).", "r²SCAN single point, 2 runs (4 atoms): 5 s (72 k-points) and 11 s (300 k-points) on 4 vCPUs (Intel Xeon).", "r²SCAN single point with band energies, 3 runs (4 atoms, 72 k-points): from 7 s (bands at 25 k-points) to 16 s (bands at 155 k-points) on 4 vCPUs (Intel Xeon), summing to 34 s.", "Together these used 28 vCPU-minutes."]}}